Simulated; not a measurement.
{"formula": "Ti3O5(OH)2", "space_group": "C2/m", "property": "the band gap as a Kohn–Sham gap plus an explicit derivative discontinuity", "method": {"name": "the GLLB-SC potential, starting from the crystal as relaxed in r²SCAN+rVV10", "program": "GPAW 26.7.0", "in_general": "Kuisma and colleagues' potential (2010) models exact exchange, and jumps when an electron is added. It runs self-consistently on the ground state's structure, in any antiferromagnetic order, without spin–orbit coupling. Against measured gaps (Tran and Blaha's list, 2017), at measured cells, ours err by 0.35 eV without bias for 29 common s–p semiconductors. They average 0.8 eV too high for 19 wide-gap insulators, and 0.9 too low for four copper(I) compounds. GPAW gives the levels and the discontinuity, and our own scripts find the band edges. Any check in JDFTx uses pseudopotentials from an atomic solver of our own, since it can't read GPAW's files."}, "values": {"band_gap_in_GLLB-SC_in_eV": null, "excess_of_the_least_direct_gap_over_the_band_gap_in_GLLB-SC_in_eV": null}, "structure": {"cell": {"a": 15.793, "b": 3.724, "c": 9.412, "beta": 98.29}, "sites": [["Ti", "4i", 0.1229, 0, 0.349], ["Ti", "4i", 0.1736, 0, 0.0172], ["Ti", "4i", 0.2286, 0, 0.7162], ["O", "4i", 0.0131, 0, 0.3581], ["O", "4i", 0.0779, 0, 0.1165], ["O", "4i", 0.133, 0, 0.8322], ["O", "4i", 0.1695, 0, 0.545], ["O", "4i", 0.2393, 0, 0.244], ["O", "4i", 0.2936, 0, 0.9545], ["O", "4i", 0.3467, 0, 0.6699], ["H", "4i", 0.0163, 0, 0.104], ["H", "4i", 0.044, 0, 0.6983]], "relaxed_in": "r²SCAN+rVV10", "starting_structure": "a calculated one from the Materials Project"}, "notes_on_the_results": {"notes": ["Band gap in GLLB-SC, by GPAW, on the structure that r²SCAN+rVV10 gave: not settled, since the electrons did not reach self-consistency."]}, "run_times": {"this_calculation": ["GPAW, GLLB-SC ground state and band-edge search, with its SCF unconverged (24 atoms, 36 k-points): 16 min on 16 vCPUs (Intel Xeon)."]}}